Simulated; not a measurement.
{"material": "amorphous SiO₂/largely crystalline HfO₂ with an oxide layer of 75% Ac and 25% Pm", "family": "dipole layers between amorphous silica and largely crystalline hafnia", "design": {"dopant": "Ac", "codopant": "Pm", "share": 25}, "added_cations_1e14_per_cm2": {"Ac": 5.44, "Pm": 1.81}, "method": "Learned potentials made this structure. NEP89 quenched the two films, and PET-MAD relaxed them, and then, with every mass set to 25 u, melted the middle of the stack at 5000 K, held it at 3200 K for 4.5 ps, cooled it to 1400 K in 9 ps and then to 100 K, and relaxed it. r²SCAN in our DFT code at 500 eV (PAW, Γ point, dipole correction) then relaxed it for up to 12 steps, towards 0.12 eV/Å. Atoms tagged 0 stayed where the potentials put them, and those tagged 2 moved as one body. The undoped stacks' and crystalline oxides' values were calculated beforehand in our DFT code, with the same PAW files. A threshold shift is the vacuum step of a blank, which is the same stack with a layer of HfO₂, less this stack's. The learned potential is poor for open 4f shells, so it melted La in place of Pm, and only the DFT relaxation tells the two apart. There Pm is trivalent, with its 4f electrons held in the core, so their levels are left out of the gap.", "check_against_measurements": "This method missed its check: for six elements, differences between mean shifts were 0.32 V off, where 0.25 was allowed and predicting no change gives 0.44. That supports a large change's direction, and not its size. The other quantities are unchecked. No measured shift was compared for Ac. No measured shift was compared for Pm.", "limits": "There is no silicon channel, gate metal or fixed charge, and the layer was put at the interface by hand. The potentials have no explicit long-range electrostatics. PET-MAD's energies favour large dipoles more than r²SCAN's do, so it probably exaggerates differences between layers. The slab's free faces can set its gap. The melt's height is fixed by an assumed volume for each oxide, which the added thickness mostly repeats.", "note": "This is one small glass. Its step scatters from glass to glass by 0.6 to 1.2 V, depending on the layer, so only the mean of many is a prediction. A state's shares are as our DFT code divides it among the atoms, and another division would give other shares.", "caution": "Some of these results are doubtful; see the notes after them.", "zero_of_the_shifts": "The blank only adds HfO₂ to HfO₂, which should shift nothing, yet its vacuum step lies 0.26 ± 0.05 V from that of the stack with no layer, for an unknown cause. So the zero of these shifts is unsure by about that much, and those from the blank were mostly more negative than the measured ones.", "threshold_shift_of_all_cells_V": {"mean": -0.536, "standard_error": 0.059, "cells": 127, "mean_from_the_stack_with_no_layer": -0.267}, "r2SCAN": {"vacuum_step_hafnia_less_silica_eV": -1.333, "slab_gap_eV": 3.171, "highest_filled_state_shares": {"O": 0.95, "Si": 0.02, "Hf": 0.0, "Ac": 0.02, "Pm": 0.01}, "lowest_empty_state_shares": {"O": 0.42, "Si": 0.0, "Hf": 0.58, "Ac": 0.0, "Pm": 0.0}, "threshold_shift_V": 0.537, "largest_force_left_eV_per_angstrom": 0.091, "dopants": {"Ac": {"effective_coordination_number": 5.79, "oxygen_bond_angstrom": 2.53, "share_of_its_oxygens_on_Si": 0.38, "share_of_its_oxygens_on_Hf": 0.5}, "Pm": {"effective_coordination_number": 5.21, "oxygen_bond_angstrom": 2.366, "share_of_its_oxygens_on_Si": 0.22, "share_of_its_oxygens_on_Hf": 0.56}}, "Si_O_Si_bridges": 43, "oxygens_on_one_Si": 10, "O_O_bonds": 0}, "structure_from_the_learned_potentials": {"cell_angstrom": [10.5, 10.5, 30.0], "elements": "O Si O O Si O O O Si O O O Si Si O O Si O O Si Si Si O O O O O O O Si Si O O Si O Si Si O Si O O O O O O O Si O O Si O Si O Si O Si O O O Si O O O Si O O Si Si O O O O O O Hf O O Hf O Hf O Hf O O Hf O O O O O O Hf O O Hf Hf O O Hf O Hf O O O O O O Hf Hf Hf O Hf O Hf Hf O Hf O O O O Hf O O O Hf Hf O O Hf O O O Hf O O Hf O O O Hf O O O O Ac Pm O Ac O O O Pm O Ac Ac O O O Ac O O Ac O", "tags": "11101001111001111000000001101101110011010000100011111010011010010000101122212222121121212211212111112211211111222112112211221221122212111222122111111111111111111111", "positions_angstrom": [[7.953, 8.335, 13.223], [7.898, 7.751, 14.784], [5.954, 6.148, 9.346], [5.727, 4.44, 7.534], [4.16, 7.702, 12.002], [9.86, 3.636, 6.134], [4.069, 10.345, 7.873], [8.064, 9.1, 15.676], [1.11, 10.423, 13.395], [7.007, 3.934, 9.99], [5.732, 7.394, 12.4], [3.89, 1.062, 5.531], [5.192, 7.603, 6.319], [6.084, 0.958, 11.19], [0.824, 4.823, 10.3], [3.16, 5.798, 9.387], [1.542, 6.05, 9.533], [2.062, 2.992, 5.883], [9.553, 6.292, 6.292], [6.739, 4.906, 8.692], [4.602, 10.347, 6.328], [10.162, 10.208, 6.76], [0.714, 2.523, 8.071], [4.682, 3.587, 5.446], [3.867, 2.398, 7.789], [6.566, 9.965, 11.723], [0.739, 9.005, 12.588], [0.279, 1.008, 5.963], [8.891, 2.243, 9.339], [8.528, 8.649, 9.565], [3.622, 2.554, 6.17], [1.755, 9.762, 10.283], [2.136, 0.772, 12.393], [6.923, 8.361, 11.962], [6.201, 0.14, 6.495], [4.479, 6.776, 9.162], [0.661, 8.777, 10.946], [0.574, 1.542, 10.5], [4.22, 1.172, 8.815], [3.171, 1.412, 10.009], [7.399, 4.626, 5.558], [4.439, 8.884, 5.621], [8.222, 4.952, 8.006], [5.248, 6.187, 5.524], [5.641, 1.09, 9.628], [1.017, 6.368, 8.0], [5.783, 4.693, 5.942], [9.318, 7.638, 8.628], [10.375, 5.689, 12.769], [0.285, 4.441, 11.847], [2.178, 10.056, 14.562], [1.955, 0.776, 10.787], [9.191, 6.824, 15.142], [8.778, 4.847, 6.459], [7.586, 7.852, 10.598], [7.301, 9.563, 6.998], [8.658, 9.953, 6.219], [1.441, 3.596, 12.585], [3.829, 9.147, 12.6], [10.303, 7.266, 7.384], [7.432, 1.853, 11.494], [10.142, 0.188, 8.314], [4.367, 7.405, 7.689], [8.203, 3.001, 10.592], [7.586, 9.566, 8.601], [0.325, 8.695, 6.73], [10.347, 1.604, 9.082], [0.586, 2.57, 6.455], [9.298, 3.669, 11.565], [6.732, 8.081, 6.596], [9.661, 9.281, 10.561], [4.269, 7.852, 10.357], [8.688, 9.458, 22.539], [5.188, 6.735, 22.738], [1.689, 8.209, 24.124], [6.721, 6.011, 20.945], [3.43, 1.813, 24.548], [10.435, 0.373, 23.018], [5.182, 4.206, 22.542], [10.435, 5.622, 23.025], [3.523, 2.418, 20.553], [5.19, 8.208, 24.129], [1.731, 9.824, 18.796], [1.766, 2.222, 18.732], [6.936, 0.371, 23.025], [3.395, 7.439, 20.608], [6.934, 1.811, 24.553], [6.566, 4.421, 17.168], [10.438, 9.504, 24.491], [1.686, 6.734, 22.736], [10.246, 4.185, 20.592], [1.888, 8.731, 20.581], [1.685, 1.485, 22.732], [3.495, 2.092, 14.551], [8.682, 2.958, 24.129], [2.214, 9.51, 16.574], [5.584, 6.739, 18.676], [9.475, 2.54, 18.776], [6.77, 5.105, 19.029], [7.307, 3.422, 20.167], [1.683, 2.957, 24.125], [6.942, 9.504, 24.501], [5.482, 4.238, 14.592], [9.048, 10.147, 18.521], [3.438, 7.065, 24.548], [0.68, 0.704, 16.641], [2.6, 4.972, 14.932], [5.579, 2.41, 20.602], [0.119, 0.907, 18.474], [4.077, 0.35, 13.665], [10.435, 1.81, 24.549], [3.436, 5.622, 23.023], [8.687, 6.735, 22.737], [10.272, 4.46, 18.536], [3.304, 0.847, 19.16], [8.685, 1.488, 22.736], [3.01, 3.9, 19.119], [3.312, 7.976, 16.048], [3.44, 9.507, 24.5], [10.44, 7.062, 24.552], [10.128, 0.803, 20.802], [8.639, 9.7, 20.44], [5.194, 9.456, 22.543], [5.186, 1.484, 22.739], [7.017, 8.679, 20.092], [8.689, 8.208, 24.126], [6.935, 5.62, 23.026], [5.648, 0.238, 14.752], [0.69, 8.21, 16.461], [3.435, 0.371, 23.022], [6.926, 4.253, 24.503], [1.692, 9.456, 22.538], [4.96, 4.221, 19.606], [5.182, 2.959, 24.128], [7.169, 0.842, 20.969], [10.349, 8.462, 20.362], [9.041, 2.686, 20.834], [8.677, 4.208, 22.545], [6.94, 7.061, 24.554], [1.683, 4.206, 22.542], [5.488, 7.518, 20.509], [10.428, 4.253, 24.499], [3.431, 4.256, 24.5], [1.122, 7.328, 10.481], [7.68, 2.237, 15.446], [7.983, 4.53, 15.177], [1.62, 2.9, 15.736], [10.379, 0.783, 13.812], [8.038, 0.485, 14.099], [10.308, 4.186, 16.522], [3.531, 3.649, 17.257], [4.941, 1.485, 12.188], [3.792, 4.048, 13.061], [3.273, 6.509, 12.606], [5.404, 2.136, 16.413], [9.25, 7.955, 17.538], [1.595, 5.233, 18.768], [3.282, 10.256, 20.838], [3.564, 0.426, 17.18], [4.59, 5.969, 16.216], [5.271, 1.39, 18.957], [8.73, 5.725, 18.528], [1.244, 6.837, 14.314], [6.659, 6.82, 15.174]]}, "structure_after_r2SCAN": {"cell_angstrom": [10.5, 10.5, 30.0], "elements": "O Si O O Si O O O Si O O O Si Si O O Si O O Si Si Si O O O O O O O Si Si O O Si O Si Si O Si O O O O O O O Si O O Si O Si O Si O Si O O O Si O O O Si O O Si Si O O O O O O Hf O O Hf O Hf O Hf O O Hf O O O O O O Hf O O Hf Hf O O Hf O Hf O O O O O O Hf Hf Hf O Hf O Hf Hf O Hf O O O O Hf O O O Hf Hf O O Hf O O O Hf O O Hf O O O Hf O O O O Ac Pm O Ac O O O Pm O Ac Ac O O O Ac O O Ac O", "tags": "11101001111001111000000001101101110011010000100011111010011010010000101122212222121121212211212111112211211111222112112211221221122212111222122111111111111111111111", "positions_angstrom": [[8.007, 8.46, 13.14], [7.983, 7.904, 14.704], [5.954, 6.149, 9.333], [5.727, 4.44, 7.534], [4.186, 7.722, 12.012], [9.86, 3.636, 6.134], [4.069, 10.345, 7.873], [8.044, 9.258, 15.587], [1.133, 10.426, 13.402], [7.027, 3.953, 9.988], [5.767, 7.44, 12.385], [3.89, 1.062, 5.531], [5.192, 7.603, 6.319], [6.067, 0.996, 11.15], [0.75, 4.87, 10.267], [3.156, 5.802, 9.378], [1.538, 6.063, 9.535], [2.062, 2.992, 5.883], [9.553, 6.292, 6.292], [6.739, 4.906, 8.692], [4.602, 10.347, 6.328], [10.162, 10.208, 6.76], [0.714, 2.523, 8.071], [4.682, 3.587, 5.446], [3.867, 2.398, 7.789], [6.554, 9.996, 11.623], [0.79, 8.992, 12.595], [0.279, 1.008, 5.963], [8.889, 2.252, 9.306], [8.543, 8.657, 9.566], [3.622, 2.554, 6.17], [1.758, 9.781, 10.275], [2.144, 0.77, 12.389], [6.933, 8.413, 11.919], [6.201, 0.14, 6.495], [4.479, 6.776, 9.162], [0.682, 8.788, 10.956], [0.559, 1.533, 10.502], [4.22, 1.172, 8.815], [3.161, 1.414, 9.989], [7.399, 4.626, 5.558], [4.439, 8.884, 5.621], [8.222, 4.952, 8.006], [5.248, 6.187, 5.524], [5.653, 1.136, 9.583], [1.017, 6.368, 8.0], [5.783, 4.693, 5.942], [9.318, 7.638, 8.628], [10.417, 5.569, 12.885], [0.334, 4.419, 11.834], [2.193, 10.087, 14.58], [1.954, 0.792, 10.792], [9.313, 7.052, 15.092], [8.778, 4.847, 6.459], [7.595, 7.848, 10.575], [7.301, 9.563, 6.998], [8.658, 9.953, 6.219], [1.579, 3.582, 12.392], [3.861, 9.169, 12.62], [10.303, 7.266, 7.384], [7.426, 1.872, 11.454], [10.142, 0.188, 8.314], [4.367, 7.405, 7.689], [8.227, 3.013, 10.573], [7.586, 9.566, 8.601], [0.325, 8.695, 6.73], [10.347, 1.604, 9.082], [0.586, 2.57, 6.455], [9.333, 3.643, 11.55], [6.732, 8.081, 6.596], [9.677, 9.29, 10.559], [4.277, 7.857, 10.355], [8.814, 9.785, 22.546], [5.314, 7.062, 22.745], [1.815, 8.536, 24.131], [6.867, 6.281, 20.943], [3.556, 2.14, 24.554], [10.561, 0.7, 23.024], [5.308, 4.533, 22.548], [10.561, 5.949, 23.032], [3.661, 2.662, 20.561], [5.317, 8.535, 24.135], [1.831, 10.107, 18.842], [1.918, 2.494, 18.685], [7.062, 0.698, 23.032], [3.55, 7.714, 20.603], [7.06, 2.138, 24.56], [6.732, 4.603, 17.167], [10.564, 9.831, 24.498], [1.812, 7.062, 22.743], [10.386, 4.511, 20.606], [2.019, 9.007, 20.596], [1.811, 1.812, 22.739], [3.482, 2.168, 14.549], [8.808, 3.285, 24.136], [2.27, 9.64, 16.61], [5.799, 6.984, 18.612], [9.656, 2.831, 18.8], [6.94, 5.319, 18.984], [7.452, 3.684, 20.182], [1.809, 3.284, 24.132], [7.068, 9.832, 24.508], [5.551, 4.303, 14.591], [9.156, 10.452, 18.55], [3.564, 7.392, 24.554], [0.808, 0.963, 16.657], [2.664, 4.999, 14.946], [5.718, 2.662, 20.577], [0.253, 1.155, 18.472], [4.074, 0.419, 13.663], [10.561, 2.137, 24.556], [3.562, 5.949, 23.03], [8.813, 7.062, 22.744], [10.457, 4.746, 18.516], [3.44, 1.09, 19.136], [8.811, 1.815, 22.742], [3.182, 4.153, 19.152], [3.34, 8.106, 16.087], [3.566, 9.834, 24.506], [10.566, 7.389, 24.559], [10.257, 1.106, 20.833], [8.771, 9.999, 20.46], [5.32, 9.782, 22.55], [5.312, 1.811, 22.746], [7.161, 8.954, 20.086], [8.815, 8.536, 24.132], [7.062, 5.947, 23.033], [5.668, 0.348, 14.693], [0.715, 8.408, 16.647], [3.562, 0.698, 23.029], [7.052, 4.58, 24.509], [1.818, 9.783, 22.545], [5.113, 4.494, 19.639], [5.308, 3.286, 24.134], [7.287, 1.123, 20.992], [10.479, 8.784, 20.459], [9.204, 3.004, 20.82], [8.803, 4.534, 22.551], [7.066, 7.388, 24.56], [1.809, 4.533, 22.549], [5.648, 7.745, 20.427], [10.554, 4.58, 24.505], [3.557, 4.583, 24.506], [1.135, 7.346, 10.471], [7.795, 2.394, 15.36], [8.176, 4.672, 15.082], [1.906, 3.034, 16.021], [10.374, 0.752, 13.771], [8.041, 0.624, 13.951], [10.562, 4.386, 16.538], [3.713, 3.859, 17.298], [4.923, 1.511, 12.144], [3.732, 4.106, 13.17], [3.326, 6.501, 12.604], [5.569, 2.298, 16.326], [9.126, 8.238, 17.516], [1.789, 5.489, 18.819], [3.404, 10.533, 20.851], [3.634, 0.609, 17.183], [4.737, 6.102, 16.151], [5.4, 1.634, 18.953], [8.88, 5.954, 18.507], [1.272, 6.89, 14.434], [6.787, 6.917, 15.083]]}, "notes_on_the_results": {"known_limit": "Where our DFT code holds a lanthanide's 4f shell in the core, it uses pslibrary's PAW files with an added f projector. That projector was set by agreement with VASP, so a repeat in VASP isn't wholly independent. "}, "run_times": ["melt and quench of 2 cells with the learned potential PET-MAD, 64 runs (164 atoms): 2,032 to 6,404 s each on 4 vCPUs (AMD EPYC, Intel Xeon).", "r²SCAN relaxation in our DFT code, 127 runs (164 atoms): 385 to 2,608 s each on 16 vCPUs (AMD EPYC, Intel Xeon).", "HSE06 single point in our DFT code, 4 runs (164 atoms): 927 to 1,540 s each on 16 vCPUs (AMD EPYC)."]}